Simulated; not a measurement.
{"formula": "Ag2MnGeTe4", "space_group": "I-42m", "property": "electronic permittivity and Born charges", "method": {"name": "HSE06 perturbation theory, with the ions held, on the structure from r²SCAN+rVV10, in its magnetic order and averaged over that order's domains", "program": "dft", "known_error": "In our tests of HSE06 on 15 magnetic insulators, beside four in which it gave no value or didn't finish, the electronic permittivity was typically 6% from the measured one, and no crystal's mean error was much over 10%, except in two compounds of Eu, whose values were 20 and 51% too high."}, "notes": ["The structure's stability wasn't tested in HSE06.", "The remaining notes are on the crystal's structure and ground state.", "The ground state's band edges weren't searched for again with spin–orbit coupling, so its gap with that may be too wide. The ground state's two gaps alone don't show whether spin–orbit coupling has inverted the bands.", "r²SCAN+rVV10 can choose the wrong magnetic order, or give one to a crystal that really has none."], "caution": "Some of these results are doubtful; see the notes after them.", "structure": {"cell": {"a": 6.229, "c": 12.689}, "sites": [["Ag", "4d", 0, 0.5, 0.25], ["Mn", "2a", 0, 0, 0], ["Ge", "2b", 0, 0, 0.5], ["Te", "8i", 0.241, 0.241, 0.3794]], "relaxed_in": "r²SCAN+rVV10", "starting_structure": "a calculated one from the Materials Project"}, "values": {"electronic_permittivity": null, "refractive_index": null, "principal_refractive_indices": null, "birefringence": null, "reflectance_below_the_gap": null, "electronic_polarisability_Å3_per_formula_unit": null, "electronic_permittivity_tensor": null, "born_charges_e": null}, "ground_state": {"method": "r²SCAN+rVV10", "program": "dft", "energy_above_hull_meV_per_atom": 39, "magnetic_order": "antiferromagnetic"}, "notes_on_the_results": {"notes": ["The numbers that follow are only as calculated, and are too unsure to count as results. The response to a field didn't converge with the k-points of our usual mesh, and a run on a finer one gave no result.", "Electronic permittivity ε∞, with the ions held: 8.23 in the plane of a and b and 8.81 along c, with a mean of 8.42. Well below the gap and above the vibrations, the mean gives a refractive index of 2.902, and the birefringence is 0.098, with the higher index for a field along c.", "Born charges in e, as means over directions: Ag +1.04, Mn +1.97 (principal values +1.24, +2.34 and +2.34), Ge +2.42, Te −1.62 (principal values −2.34, −1.45 and −1.07).", "Where the gap without exact exchange is narrow or closed, as it is here, HSE06's electronic permittivity can be far off.", "Spin–orbit coupling more than halves the gap in r²SCAN+rVV10, so these values, which leave it out, may be far off.", "The remaining notes are on the crystal's structure and ground state.", "Calculated moments can open a gap as narrow as this crystal's in one that is really a metal, as r²SCAN's do in TaSe₂, though a real gap may also be wider."]}, "run_times": {"this_property": ["HSE06 single point (16 atoms, 25 k-points, spin-polarised): 79 s on 16 vCPUs (AMD EPYC).", "HSE06 DFPT permittivity and Born charges with their ground state (16 atoms, 25 k-points, spin-polarised): 75 min on 32 vCPUs (AMD EPYC).", "PBEsol+U single point, 4 runs (16 atoms, spin-polarised): from 13 s (15 k-points, light settings) to 21 s (25 k-points) on 4 vCPUs (AMD EPYC), summing to 71 s.", "PBEsol+U single point (16 atoms, 192 k-points, spin-polarised): 44 s on 16 vCPUs (AMD EPYC).", "PBEsol+U search for the lowest filling of the orbitals, 2 runs (16 atoms, 9 k-points, spin-polarised, light settings): 22 to 35 s each on 4 vCPUs (AMD EPYC).", "PBEsol+U single point with band energies, 2 runs (16 atoms, 192 k-points, spin-polarised): 58 s (bands at 5 k-points) and 2.2 min (bands at 154 k-points) on 16 vCPUs (AMD EPYC).", "HSE06 DFPT permittivity and Born charges with their ground state, unfinished (16 atoms, 64 k-points, spin-polarised): 10 h on 32 vCPUs (AMD EPYC).", "Together these used 361 vCPU-hours."]}}